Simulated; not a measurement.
{"formula": "C7H11ClCuN2O", "space_group": "P-1", "property": "electric field gradients and quadrupole couplings", "method": {"name": "r²SCAN+rVV10", "program": "dft", "known_error": "In our tests on 74 crystals, none a known magnet or with a U, 83 quadrupole couplings lay typically 10% from the measured ones, but small ones can be far off, and in four salts with nearly degenerate d orbitals Fe's Mössbauer splittings were mostly 1.6 to 3 times too large."}, "notes": ["The gradients are for atoms at rest. Vzz is the tensor's principal value of largest size. A coupling is the size of eQVzz/h, for the isotope's tabulated quadrupole moment Q (Stone, IAEA, INDC(NDS)-0833, 2021). A site's number counts its element's sites in the structure's order.", "The gradients are those of the magnetic state, whose order, uneven filling of the orbitals or slight distortion can give a site a gradient or an asymmetry that the structure's symmetry forbids. Where it makes a site's atoms differ, the largest is given. An NQR line leaves out the hyperfine field of that order, which would split it.", "Our tests had no ²H, and no ¹⁴N in a molecule. Where water or a CH₃, NH₃ or NH₄ group turns, a measured coupling is an average, and can be far smaller.", "The remaining notes are on the crystal's structure and ground state.", "r²SCAN binds monovalent Cu in oxides too weakly against divalent Cu and the metal, by about 0.1 eV for each Cu atom in our test against measurement. So it makes Cu₂O unstable against CuO and Cu, though the real one is stable. r²SCAN binds monovalent Cu in halides too weakly against divalent Cu and the metal, by 0.3 to 0.5 eV for each Cu atom in our tests against measurement. So it makes the real CuCl, CuBr and CuI unstable, and halides with less Cu too stable.", "Without a U, the gap in r²SCAN+rVV10 of a compound with moments on an open d shell can be several times too narrow.", "r²SCAN+rVV10 can choose the wrong magnetic order, or give one to a crystal that really has none."], "structure": {"cell": {"a": 4.147, "b": 8.169, "c": 12.891, "alpha": 81.28, "beta": 87.98, "gamma": 80.08}, "sites": [["N", "2i", 0.1153, 0.3752, 0.2385], ["N", "2i", 0.3096, 0.2227, 0.2394], ["H", "2i", 0.0065, 0.1801, 0.4749], ["H", "2i", 0.1287, 0.0996, 0.0668], ["H", "2i", 0.1433, 0.3971, 0.6022], ["H", "2i", 0.3982, 0.409, 0.7064], ["H", "2i", 0.2534, 0.048, 0.6562], ["H", "2i", 0.3302, 0.7245, 0.8705], ["H", "2i", 0.3564, 0.941, 0.8342], ["H", "2i", 0.458, 0.1612, 0.987], ["H", "2i", 0.4462, 0.9033, 0.4391], ["H", "2i", 0.4098, 0.8699, 0.3074], ["H", "2i", 0.4452, 0.5286, 0.5818], ["Cu", "2i", 0.0499, 0.536, 0.1101], ["C", "2i", 0.0298, 0.6261, 0.6668], ["C", "2i", 0.0788, 0.2195, 0.3951], ["C", "2i", 0.2674, 0.482, 0.6381], ["C", "2i", 0.2916, 0.1932, 0.0516], ["C", "2i", 0.2955, 0.1257, 0.3334], ["C", "2i", 0.4845, 0.9535, 0.3572], ["C", "2i", 0.5019, 0.1851, 0.147], ["O", "2i", 0.1127, 0.3564, 0.0248], ["Cl", "2i", 0.0852, 0.7696, 0.1722]], "relaxed_in": "r²SCAN+rVV10", "starting_structure": "a measured one from the Crystallography Open Database"}, "values": {"sites": {"N1": {"Vzz_1e21_V_per_m2": 7.8, "asymmetry": 0.11, "isotope": "14N", "quadrupole_coupling_size_MHz": 3.86, "highest_NQR_line_MHz": 3.0}, "N2": {"Vzz_1e21_V_per_m2": -7.48, "asymmetry": 0.66, "isotope": "14N", "quadrupole_coupling_size_MHz": 3.7, "highest_NQR_line_MHz": 3.38}, "H1": {"Vzz_1e21_V_per_m2": 3.04, "asymmetry": 0.08, "isotope": "2H", "quadrupole_coupling_size_MHz": 0.21, "highest_NQR_line_MHz": 0.162}, "H2": {"Vzz_1e21_V_per_m2": 2.61, "asymmetry": 0.06, "isotope": "2H", "quadrupole_coupling_size_MHz": 0.18, "highest_NQR_line_MHz": 0.138}, "H3": {"Vzz_1e21_V_per_m2": 2.8, "asymmetry": 0.04, "isotope": "2H", "quadrupole_coupling_size_MHz": 0.194, "highest_NQR_line_MHz": 0.147}, "H4": {"Vzz_1e21_V_per_m2": 2.71, "asymmetry": 0.05, "isotope": "2H", "quadrupole_coupling_size_MHz": 0.187, "highest_NQR_line_MHz": 0.143}, "H5": {"Vzz_1e21_V_per_m2": 2.77, "asymmetry": 0.05, "isotope": "2H", "quadrupole_coupling_size_MHz": 0.191, "highest_NQR_line_MHz": 0.146}, "H6": {"Vzz_1e21_V_per_m2": 2.61, "asymmetry": 0.06, "isotope": "2H", "quadrupole_coupling_size_MHz": 0.18, "highest_NQR_line_MHz": 0.138}, "H7": {"Vzz_1e21_V_per_m2": 2.6, "asymmetry": 0.09, "isotope": "2H", "quadrupole_coupling_size_MHz": 0.18, "highest_NQR_line_MHz": 0.139}, "H8": {"Vzz_1e21_V_per_m2": 2.58, "asymmetry": 0.07, "isotope": "2H", "quadrupole_coupling_size_MHz": 0.178, "highest_NQR_line_MHz": 0.136}, "H9": {"Vzz_1e21_V_per_m2": 2.83, "asymmetry": 0.03, "isotope": "2H", "quadrupole_coupling_size_MHz": 0.195, "highest_NQR_line_MHz": 0.148}, "H10": {"Vzz_1e21_V_per_m2": 2.65, "asymmetry": 0.04, "isotope": "2H", "quadrupole_coupling_size_MHz": 0.183, "highest_NQR_line_MHz": 0.139}, "H11": {"Vzz_1e21_V_per_m2": 2.82, "asymmetry": 0.04, "isotope": "2H", "quadrupole_coupling_size_MHz": 0.195, "highest_NQR_line_MHz": 0.148}, "Cu": {"Vzz_1e21_V_per_m2": -5.47, "asymmetry": 0.15, "Vzz_axis": "at 87° to its shortest bond (to O)", "isotope": "63Cu", "quadrupole_coupling_size_MHz": 29.1, "highest_NQR_line_MHz": 14.6}, "C1": {"Vzz_1e21_V_per_m2": -2.26, "asymmetry": 0.72}, "C2": {"Vzz_1e21_V_per_m2": 0.79, "asymmetry": 0.13}, "C3": {"Vzz_1e21_V_per_m2": 1.07, "asymmetry": 0.69}, "C4": {"Vzz_1e21_V_per_m2": 3.44, "asymmetry": 0.45}, "C5": {"Vzz_1e21_V_per_m2": -2.61, "asymmetry": 0.21}, "C6": {"Vzz_1e21_V_per_m2": 1.2, "asymmetry": 0.4}, "C7": {"Vzz_1e21_V_per_m2": 3.73, "asymmetry": 0.21}, "O": {"Vzz_1e21_V_per_m2": -14.7, "asymmetry": 0.77, "isotope": "17O", "quadrupole_coupling_size_MHz": 9.12, "highest_NQR_line_MHz": 2.51}, "Cl": {"Vzz_1e21_V_per_m2": 13.6, "asymmetry": 0.21, "isotope": "35Cl", "quadrupole_coupling_size_MHz": 26.8, "highest_NQR_line_MHz": 13.5}}}, "ground_state": {"method": "r²SCAN+rVV10", "program": "dft", "energy_above_hull_meV_per_atom": 212, "magnetic_order": "antiferromagnetic"}, "notes_on_the_results": {"notes": ["By Löwdin's projections, Cu's d orbitals hold 9.35 electrons, and dxy + dx²−y² − (dxz + dyz)/2 − dz² is −0.50, with z along the axis of Vzz. These counts move charge from anions to cations, so they compare only between sites with like neighbours, and to about 0.03 electron. A positive imbalance makes Vzz more positive, but uneven p orbitals, which aren't counted, often outweigh it.", "The remaining notes are on the crystal's structure and ground state.", "Its volume ends 7% smaller than in the measured structure from which it began. The calculation leaves out thermal and zero-point expansion."]}, "run_times": {"this_property": ["r²SCAN+rVV10 single point with electric field gradients (46 atoms, 108 k-points, spin-polarised): 1.9 min on 16 vCPUs (AMD EPYC).", "r²SCAN+rVV10 single point (46 atoms, 108 k-points, spin-polarised): 2.2 min on 16 vCPUs (AMD EPYC).", "Together these used 67 vCPU-minutes."]}}